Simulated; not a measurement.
{"formula": "Y6Te3Se2", "space_group": "R-3m", "property": "magnetic ground state among collinear orders", "method": {"name": "r²SCAN+rVV10", "program": "dft", "known_error": "On metals with no moment on V to Ni or in an f shell in our tests, it told rightly whether a magnet has a net moment or is an antiferromagnet in 4 of 7, gave moments to 7 of 18 that have no magnetic order, and made weak magnets' moments several times too large. Its competing phases and elements may have used any of our builds. Put on one zero, their energies agreed within 0.13 meV per atom in nine of ten, but about one magnetic run in fifty ended in another state."}, "notes": ["The moments are spins alone, and a site's is that within a sphere whose radius is about 0.4 of its atom's shortest bond.", "A label such as Y2 counts that element's sites, in the structure's order.", "The values with spin–orbit coupling rest on a further run, with no atom moved and the spins started along c. All the others leave it out.", "The polarisation is averaged over about 0.1 eV."], "caution": "Some of these results are doubtful; see the notes after them.", "values": {"magnetic_order": "ferromagnetic", "kind_of_order_is_decided_in_this_method": false, "net_moment_μB_per_formula_unit": 0.31, "magnetisation_T": 0.012, "site_moments_μB": {"Y2": 0.06}, "spin_polarisation_at_fermi_level_percent": 21, "with_spin_orbit": {"net_spin_moment_μB_per_formula_unit": 0.54}, "without_it_on_the_same_k_points": {"net_spin_moment_μB_per_formula_unit": 0.54}, "list_of_orders": [{"order": "parallel spins", "energy_meV_per_magnetic_atom": 0}, {"order": "no moments", "energy_meV_per_magnetic_atom": 0.1}]}, "structure": {"cell": {"a": 4.128, "c": 62.264}, "sites": [["Y", "6c", 0, 0, 0.093], ["Y", "6c", 0, 0, 0.1893], ["Y", "6c", 0, 0, 0.3628], ["Te", "3a", 0, 0, 0], ["Te", "6c", 0, 0, 0.2722], ["Se", "6c", 0, 0, 0.4512]], "relaxed_in": "r²SCAN+rVV10", "starting_structure": "a calculated one from the Alexandria database"}, "ground_state": {"method": "r²SCAN+rVV10", "program": "dft", "energy_above_hull_meV_per_atom": 75}, "notes_on_the_results": {"notes": ["By their coarse meshes of k-points, the list's energies can be several meV off.", "The magnetic order is undecided, since the lowest states are too close to rank with confidence. One of them has no moments, and the values are for another. DFT often gives a metal weak moments that the real one lacks, so this one's may not be real.", "No state is clearly lower than this one, of those found from six collinear starts. The list's distances and energies, per magnetic atom, are from rougher runs with fewer k-points, on the structure relaxed from parallel spins. With the full k-points, and relaxed only where that promised a gain, the best other state lies 2.8 meV per magnetic atom higher. One rougher run, whose opposed spins are slight within the atomic spheres, ended 0.1 meV per magnetic atom above parallel spins, and isn't counted among the other states. The atoms that count as magnetic here are 1/3 of the Y.", "Its states at the Fermi level have no value with spin–orbit coupling, since the ground state and the further runs with it and without it don't all have the same net moment, which may or may not be the coupling's doing."]}}